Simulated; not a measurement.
{"formula": "CaGeO3", "space_group": "P-1", "property": "surface energy and band edges", "of": {"face": "(0 1 -1)", "termination": "O, with O at 0.31 Å and O at 0.71 Å beneath it as cut"}, "method": {"name": "r²SCAN on a slab, with HSE06 for the band edges that are marked so", "program": "dft", "known_error": "In our tests on ten faces, ionisation energies were on average 0.4 eV off in HSE06 and 0.8 in r²SCAN, and up to 1.1 and 1.7 too low (MgO), and seven faces' affinities 0.3 and 0.4 eV off on average, and up to 0.9 and 1.2; the surface energy is untested."}, "notes": ["The band edges are the crystal's own, and leave out the face's states in the gap.", "The cut breaks 8.5 Ca–O (2.35 to 2.54 Å) and 2.8 Ge–O (1.76 Å) bonds per nm², for the two new faces together.", "The slab is bare and stoichiometric. A learned potential (PET-OMat) chose its cut and starting positions, from which r²SCAN relaxed it, with its middle held. A reconstruction may have been missed.", "The remaining notes are on the crystal's structure and ground state.", "A real form can lie above another if it is made at high pressure or temperature. DFT can also misrank two forms, as r²SCAN puts rutile above anatase, and hcp Co above bcc.", "The gap in r²SCAN is typically 20 to 30% too narrow, by our tests."], "caution": "Some of these results are doubtful; see the notes after them.", "values": {"surface_energy_J_per_m2": 1.01, "ionisation_energy_eV": 7.52, "electron_affinity_eV": 3.24, "ionisation_energy_hse06_eV": 8.33, "electron_affinity_hse06_eV": 2.9, "gap_at_face_eV": 2.47, "filled_surface_states_above_valence_top_eV": 1.42, "empty_surface_states_below_conduction_bottom_eV": 0.39, "tensile_surface_stress_averaged_over_directions_N_per_m": 0.2, "outer_atoms_move_out_from_slab_middle_A": {"O": 0.15}}, "structure": {"cell": {"a": 7.301, "b": 7.543, "c": 8.135, "alpha": 103.48, "beta": 94.7, "gamma": 90.12}, "sites": [["Ca", "2i", 0.0305, 0.2536, 0.0123], ["Ca", "2i", 0.2586, 0.9269, 0.7078], ["Ca", "2i", 0.2614, 0.4261, 0.7085], ["Ge", "2i", 0.222, 0.5558, 0.3223], ["Ge", "2i", 0.225, 0.1063, 0.3184], ["Ge", "2i", 0.4464, 0.7739, 0.0947], ["O", "2i", 0.0259, 0.5736, 0.192], ["O", "2i", 0.0278, 0.0238, 0.1884], ["O", "2i", 0.2252, 0.6373, 0.538], ["O", "2i", 0.2306, 0.1268, 0.5321], ["O", "2i", 0.2589, 0.3197, 0.2707], ["O", "2i", 0.289, 0.7257, 0.9195], ["O", "2i", 0.3167, 0.2291, 0.9039], ["O", "2i", 0.4185, 0.6295, 0.2387], ["O", "2i", 0.421, 0.9971, 0.2261]], "relaxed_in": "r²SCAN", "starting_structure": "a measured one from the Crystallography Open Database", "slab": {"atoms": 90, "thickness_A": 18.4, "surface_cell": {"a": 7.3, "b": 9.72, "gamma": 86.0}}}, "ground_state": {"method": "r²SCAN", "program": "dft", "energy_above_hull_meV_per_atom": 12, "magnetic_order": "none"}, "notes_on_the_results": {"notes": ["Those states suggest that broken Ge–O bonds are left dangling, and a face that rebonds can have a far lower energy and other band edges.", "Another cut of this face gives 1.05 J/m².", "The remaining notes are on the crystal's structure and ground state.", "The crystal lies 12 meV per atom above another structure of this formula, one from the Materials Project in space group I4_1/a."]}, "run_times": {"this_property": ["The learned potential PET-OMat, first guess at the structure, which DFT may not use (30 atoms): 15 s on 4 vCPUs (Intel Xeon).", "The learned potential PET-OMat, screening and relaxations of candidate slabs, 4 runs: from 4.2 min (at most 128 atoms, 1 face) to 17 min (at most 128 atoms, 13 faces) on 16 vCPUs, summing to 34 min.", "r²SCAN relaxation in a fixed cell, 8 runs (cell with vacuum): from 3.0 min (60 atoms, 9 k-points, 7 steps) to 12 min (90 atoms, 9 k-points, 8 steps) on 16 vCPUs, summing to 49 min.", "r²SCAN single point, 15 runs: from 9 s (30 atoms, 36 k-points) to 2.3 min (90 atoms, 9 k-points, cell with vacuum) on 16 vCPUs, summing to 11 min.", "r²SCAN single point with band energies, 5 runs: from 10 s (30 atoms, 3×3×3 k-mesh, bands at 1 k-point) to 3.7 min (90 atoms, 9 k-points, bands at 17 k-points, cell with vacuum) on 16 vCPUs (AMD EPYC), summing to 13 min.", "r²SCAN single point with band energies (30 atoms, 18 k-points, bands at 1 k-point): 56 s on 4 vCPUs (Intel Xeon).", "HSE06 single point with band energies (30 atoms, 18 k-points, bands at 1 k-point): 2.8 min on 16 vCPUs (AMD EPYC).", "HSE06 single point, 4 runs (60 atoms, 4 k-points, cell with vacuum): 43 min to 2.4 h each on 16 vCPUs, summing to 4.8 h.", "Together these used 106 vCPU-hours.", "These runs were for 4 cuts of its faces together."]}}